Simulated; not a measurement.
{"formula": "YZr2Fe9", "space_group": "R-3m", "property": "Bader charges", "method": {"name": "r²SCAN, with Bader's analysis of the density", "program": "our DFT code", "known_error": "In our tests on over 100 crystals, our DFT code's and VASP's mean charges of an element differed by 0.01 e in the median, and by about 0.3 e at most, in perchlorates, where our DFT code's match a calculation with all the electrons."}, "notes": ["Sites are numbered by element in the order of the structure's list, and are given only where an element's atoms differ by 0.05 e or more.", "A Bader charge is not an oxidation state: in a salt it's usually smaller, and in an alloy it also counts how the atoms share the space.", "Our own script averages the atoms' charges, and gives any maximum of the density on a bond between two like atoms of a non-metal or metalloid to those atoms.", "Electrons between the atoms, as in an electride, count as an atom's unless the density has a maximum there.", "The remaining notes are on the crystal's structure and ground state.", "r²SCAN can give a metal moments that are too large, or that the real one lacks, and can choose the wrong order."], "structure": {"cell": {"a": 5.041, "c": 24.062}, "sites": [["Y", "3a", 0, 0, 0], ["Zr", "6c", 0, 0, 0.1428], ["Fe", "3b", 0, 0, 0.5], ["Fe", "6c", 0, 0, 0.3329], ["Fe", "18h", 0.166, 0.834, 0.2496]], "relaxed_in": "r²SCAN", "starting_structure": "a calculated one from the Alexandria database"}, "values": {"mean_charges_e": {"Y": 1.63, "Zr": 1.35, "Fe": -0.48}, "charges_of_unlike_sites_e": {"Fe1": -0.62, "Fe2": -0.33, "Fe3": -0.51}, "mean_basin_volumes_Å3": {"Y": 14.4, "Zr": 14.8, "Fe": 14.7}}, "ground_state": {"method": "r²SCAN", "program": "our DFT code", "energy_above_hull_meV_per_atom": 0, "magnetic_order": "ferrimagnetic"}, "run_times": {"this_property": ["Our DFT code, r²SCAN single point with Bader charges (12 atoms, 500 k-points, spin-polarised): 28 s on 16 vCPUs (AMD EPYC)."]}}